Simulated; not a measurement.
{"formula": "Ag2ZnSiO4", "space_group": "I-4", "property": "vacancy", "of": {"defect": "O vacancy", "charge": 0}, "method": {"name": "r²SCAN supercell, relaxed in a fixed cell", "program": "dft", "known_error": "In 25 pure metals the vacancy's energy was 0.3 eV from the measured one on average and up to 1.1 eV off, and O's in twelve oxides 0.8 eV and up to 1.9; no alloy or metallic compound was checked, and of magnetic compounds only two oxides, whose O vacancies were 0.3 and 0.9 eV too high."}, "notes": ["It is in a supercell of 64 atoms that repeats every 10.0 Å.", "In the compound the chemical potential of O is at most its element's, and wherever it is lower, the vacancy costs less by as much.", "Only the neutral defect was calculated, though in a crystal with a gap a charged one may cost less.", "The remaining notes are on the crystal's structure and ground state.", "r²SCAN puts Cu's and Ag's filled d levels too high, so such a compound's gap is typically 0.8 to 1.5 eV too narrow, and can close."], "values": {"formation_energy_with_its_atom_put_in_its_element_eV": 3.8, "the_same_with_no_atom_moved_eV": 4.7, "element_as": "O₂ molecules", "change_of_net_moment_muB": 0.0}, "structure": {"cell": {"a": 4.996, "c": 8.272}, "sites": [["Ag", "2a", 0, 0, 0], ["Ag", "2c", 0, 0.5, 0.25], ["Zn", "2b", 0, 0, 0.5], ["Si", "2d", 0, 0.5, 0.75], ["O", "8g", 0.1519, 0.2773, 0.6376]], "relaxed_in": "r²SCAN", "starting_structure": "a calculated one from the Alexandria database"}, "ground_state": {"method": "r²SCAN", "program": "dft", "energy_above_hull_meV_per_atom": 14, "magnetic_order": "none"}, "notes_on_the_results": {"notes": ["Relaxing moves the nearest atoms: 1 Si by 0.01 Å outwards; 1 Zn by 0.16 Å inwards. The distances that shorten by 0.4 Å or more, to under 3.6 Å, are 1 Ag–Ag from 3.24 to 2.67 Å, 1 Ag–Si from 3.24 to 2.61 Å, 1 Ag–Zn from 3.53 to 2.73 Å, 1 Ag–Zn from 3.24 to 2.73 Å, 1 Ag–Si from 3.53 to 3.10 Å, 1 Ag–O from 3.63 to 3.11 Å and 2 more, which may include new bonds. One further Ag atom moves by 0.7 Å.", "The crystal's gap in r²SCAN is 0.89 eV, and the vacancy leaves no level deep in it, and no free electrons or holes. Its filled levels lie in the valence band or near it, so any electrons that it frees lie that low, which doesn't rule out a deep donor.", "A learned potential (PET-OMat) gave DFT its first guess, and found no other low minimum by pushing the atoms around this vacancy. From the undistorted crystal, DFT reached the same energy."]}, "run_times": {"this_property": ["The learned potential PET-OMat, relaxations of a supercell with a vacancy (63 atoms, 1 defect position): 81 s on 16 vCPUs (AMD EPYC).", "r²SCAN relaxation in a fixed cell, 3 runs (16 k-points): from 24 s (63 atoms, 6 steps) to 71 s (64 atoms, 5 steps) on 16 vCPUs, summing to 2.4 min.", "r²SCAN single point, 6 runs (63 atoms): from 29 s (16 k-points) to 2.1 min (4×4×4 k-mesh) on 16 vCPUs (Intel Xeon), summing to 8.0 min.", "r²SCAN single point, 2 runs (8 atoms): 9 s (128 k-points) and 22 s (8×8×8 k-mesh) on 4 vCPUs (Intel Xeon).", "Together these used 3.2 vCPU-hours.", "Its runs, timed or not, include those on the perfect crystal, but not any shared ones behind its element's energy."]}}